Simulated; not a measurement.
{"formula": "Ba2Cu2Al3", "space_group": "C2/m", "property": "plasma frequency and Fermi velocity", "method": {"name": "r²SCAN", "program": "The DFT code and BoltzTraP2 26.3.1", "known_error": "In our tests on 28 metals, its plasma frequencies missed the measured ones by 13% in the median and were mostly too high, most of all in the magnets Fe and FeSn, at 1.7 and 2.6 times the measured."}, "notes": ["BoltzTraP2 interpolated the bands from 2770 irreducible k-points. The sums over the Fermi surface are at 300 K, without spin–orbit coupling. The plasma frequency is Drude's, unscreened. All electrons are taken to have one mean free path λ, which isn't calculated. Correlations that make electrons heavier are left out."], "structure": {"cell": {"a": 12.31, "b": 4.223, "c": 7.857, "beta": 126.64}, "sites": [["Ba", "4i", 0.3662, 0, 0.2365], ["Cu", "4i", 0.3811, 0, 0.7981], ["Al", "2a", 0, 0, 0], ["Al", "4i", 0.1617, 0, 0.4287]], "relaxed_in": "r²SCAN", "starting_structure": "a calculated one from the Alexandria database"}, "values": {"plasma_frequency_eV": 3.77, "rms_fermi_velocity_1e5_m_per_s": 5.3, "resistivity_times_mean_free_path_1e-16_ohm_m2": 19.8, "lowest_plasma_frequency_eV": 3.42, "highest_plasma_frequency_eV": 4.3, "resistivity_times_mean_free_path_along_best_axis_1e-16_ohm_m2": 17.2, "resistivity_times_mean_free_path_along_worst_axis_1e-16_ohm_m2": 23.6}, "ground_state": {"method": "r²SCAN", "program": "dft", "energy_above_hull_meV_per_atom": 52, "magnetic_order": "none"}, "notes_on_the_results": {"notes": ["The plasma frequency is 4.30 eV along b, 3.54 along c and 3.42 normal to the bc plane, with a root mean square of 3.77. On their own k-mesh, these sums have 0.45 states per eV and atom at the Fermi level.", "The resistivity times λ is 17.2 × 10⁻¹⁶ Ω m² along b, 19.5 at 10° from [10−1] and 23.6 at 20° from [101], with a harmonic mean of 19.8."]}, "run_times": {"this_property": ["r²SCAN single point with band energies, 8 runs (7 atoms, 288 k-points): from 8 s (bands at 128 k-points) to 23 s (bands at 947 k-points) on 16 vCPUs (AMD EPYC), summing to 2.1 min.", "BoltzTraP2, band interpolation and Boltzmann transport, 4 runs (7 atoms, 4 bands): from 5 s (128 irreducible k-points) to 55 s (2,770 irreducible k-points) on 4 vCPUs (AMD EPYC), summing to 75 s.", "Together these used 39 vCPU-minutes."]}}